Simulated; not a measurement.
{"series": "dissociative adsorption, as the site's atoms change (reaction: Si₂H₆(g) → SiH₃* + SiH₃*; crystal: Si; face: (001)-2×1; cover of the other sites: H; site: neighbouring atoms of two dimers in one row)", "what_changes": "the site's atoms", "about": "These values are gathered from the members' own records, and the series may have further members that aren't given here. A pair of members is compared in the methods that have both. The methods disagree on it if two put it in opposite orders, each by more than any stated margin, and it's otherwise too close to tell if one is within that margin. Signs are counted likewise. A percentage is null where the mean size is within the margin. Agreement between methods doesn't show that they're right.", "quantities": [{"quantity": "the barrier from the lowest earlier minimum on the surface to the saddle, in eV", "methods_and_checks": ["Plane-wave PAW DFT on slabs in the DFT code, with no zero-point terms. A learned potential proposed the structures, r²SCAN+rVV10 converged them, and any other method is a single point on those. This sort of step missed our check against measurements. Against 3 measured activation energies of hydrides' and HCl's sticking on Si(001) and Ge(001), with zero-point terms added and the lowest of our mechanisms for each, r²SCAN+rVV10 was off by 0.33 eV on average (98% of their mean size), and too low in each. On the same structures the error was 0.26 eV (77%) in HSE06-D3(BJ), 0.21 eV (62%) in rev-vdW-DF2, 0.19 eV (57%) in RPBE. An apparent activation energy of sticking is only a rough measure of the saddle's energy from the gas. RPBE has no dispersion term, so can put a state that dispersion binds, as it does a large adsorbed molecule, far too high. The methods' agreement is therefore also counted without it."], "members": [{"member": "at neighbouring atoms of two dimers in one row (bare Ge and bare Ge)", "r²SCAN+rVV10": 0.31, "HSE06-D3(BJ)": 0.38, "rev-vdW-DF2": 0.24, "RPBE": 0.27}, {"member": "at neighbouring atoms of two dimers in one row (bare Si and bare Ge)", "r²SCAN+rVV10": 0.33, "HSE06-D3(BJ)": 0.37, "rev-vdW-DF2": 0.38, "RPBE": 0.44}, {"member": "at neighbouring atoms of two dimers in one row (bare Si and bare Si)", "r²SCAN+rVV10": 0.29, "HSE06-D3(BJ)": 0.29, "rev-vdW-DF2": 0.14, "RPBE": 0.3}], "agreement": {"margin": 0.03, "all methods but RPBE": {"on_each_member's_sign": {"agree": 3, "disagree": 0}, "on_each_pair's_order": {"agree": 1, "disagree": 0, "too_close_to_tell": 2}}, "all methods": {"on_each_member's_sign": {"agree": 3, "disagree": 0}, "on_each_pair's_order": {"agree": 1, "disagree": 0, "too_close_to_tell": 2}}, "HSE06-D3(BJ) against r²SCAN+rVV10": {"on_each_member's_sign": {"agree": 3, "disagree": 0}, "on_each_pair's_order": {"agree": 1, "disagree": 0, "too_close_to_tell": 2}, "mean_difference": 0.0367, "mean_absolute_difference_as_percent_of_the_mean_size": 11.8, "mean_absolute_difference_in_changes_between_members_as_percent_of_their_mean_size": null}, "rev-vdW-DF2 against r²SCAN+rVV10": {"on_each_member's_sign": {"agree": 3, "disagree": 0}, "on_each_pair's_order": {"agree": 1, "disagree": 0, "too_close_to_tell": 2}, "mean_difference": -0.0567, "mean_absolute_difference_as_percent_of_the_mean_size": 29.0, "mean_absolute_difference_in_changes_between_members_as_percent_of_their_mean_size": null}, "RPBE against r²SCAN+rVV10": {"on_each_member's_sign": {"agree": 3, "disagree": 0}, "on_each_pair's_order": {"agree": 1, "disagree": 0, "too_close_to_tell": 2}, "mean_difference": 0.0267, "mean_absolute_difference_as_percent_of_the_mean_size": 17.2, "mean_absolute_difference_in_changes_between_members_as_percent_of_their_mean_size": null}}}, {"quantity": "the largest rise on the whole way from the reactants to the products, any desorption included, in eV", "methods_and_checks": ["Plane-wave PAW DFT on slabs in the DFT code, with no zero-point terms. A learned potential proposed the structures, r²SCAN+rVV10 converged them, and any other method is a single point on those. This sort of step missed our check against measurements. Against 3 measured activation energies of hydrides' and HCl's sticking on Si(001) and Ge(001), with zero-point terms added and the lowest of our mechanisms for each, r²SCAN+rVV10 was off by 0.33 eV on average (98% of their mean size), and too low in each. On the same structures the error was 0.26 eV (77%) in HSE06-D3(BJ), 0.21 eV (62%) in rev-vdW-DF2, 0.19 eV (57%) in RPBE. An apparent activation energy of sticking is only a rough measure of the saddle's energy from the gas. RPBE has no dispersion term, so can put a state that dispersion binds, as it does a large adsorbed molecule, far too high. The methods' agreement is therefore also counted without it."], "members": [{"member": "at neighbouring atoms of two dimers in one row (bare Ge and bare Ge)", "r²SCAN+rVV10": 0.31, "HSE06-D3(BJ)": 0.38, "rev-vdW-DF2": 0.24, "RPBE": 0.59}, {"member": "at neighbouring atoms of two dimers in one row (bare Si and bare Ge)", "r²SCAN+rVV10": 0.33, "HSE06-D3(BJ)": 0.37, "rev-vdW-DF2": 0.38, "RPBE": 0.53}, {"member": "at neighbouring atoms of two dimers in one row (bare Si and bare Si)", "r²SCAN+rVV10": 0.29, "HSE06-D3(BJ)": 0.29, "rev-vdW-DF2": 0.14, "RPBE": 0.54}], "agreement": {"margin": 0.03, "all methods but RPBE": {"on_each_member's_sign": {"agree": 3, "disagree": 0}, "on_each_pair's_order": {"agree": 1, "disagree": 0, "too_close_to_tell": 2}}, "all methods": {"on_each_member's_sign": {"agree": 3, "disagree": 0}, "on_each_pair's_order": {"agree": 0, "disagree": 1, "too_close_to_tell": 2}}, "HSE06-D3(BJ) against r²SCAN+rVV10": {"on_each_member's_sign": {"agree": 3, "disagree": 0}, "on_each_pair's_order": {"agree": 1, "disagree": 0, "too_close_to_tell": 2}, "mean_difference": 0.0367, "mean_absolute_difference_as_percent_of_the_mean_size": 11.8, "mean_absolute_difference_in_changes_between_members_as_percent_of_their_mean_size": null}, "rev-vdW-DF2 against r²SCAN+rVV10": {"on_each_member's_sign": {"agree": 3, "disagree": 0}, "on_each_pair's_order": {"agree": 1, "disagree": 0, "too_close_to_tell": 2}, "mean_difference": -0.0567, "mean_absolute_difference_as_percent_of_the_mean_size": 29.0, "mean_absolute_difference_in_changes_between_members_as_percent_of_their_mean_size": null}, "RPBE against r²SCAN+rVV10": {"on_each_member's_sign": {"agree": 3, "disagree": 0}, "on_each_pair's_order": {"agree": 0, "disagree": 0, "too_close_to_tell": 3}, "mean_difference": 0.243, "mean_absolute_difference_as_percent_of_the_mean_size": 78.5, "mean_absolute_difference_in_changes_between_members_as_percent_of_their_mean_size": null}}}, {"quantity": "the saddle's energy from the gas, in eV", "methods_and_checks": ["Plane-wave PAW DFT on slabs in the DFT code, with no zero-point terms. A learned potential proposed the structures, r²SCAN+rVV10 converged them, and any other method is a single point on those. This sort of step missed our check against measurements. Against 3 measured activation energies of hydrides' and HCl's sticking on Si(001) and Ge(001), with zero-point terms added and the lowest of our mechanisms for each, r²SCAN+rVV10 was off by 0.33 eV on average (98% of their mean size), and too low in each. On the same structures the error was 0.26 eV (77%) in HSE06-D3(BJ), 0.21 eV (62%) in rev-vdW-DF2, 0.19 eV (57%) in RPBE. An apparent activation energy of sticking is only a rough measure of the saddle's energy from the gas. RPBE has no dispersion term, so can put a state that dispersion binds, as it does a large adsorbed molecule, far too high. The methods' agreement is therefore also counted without it."], "members": [{"member": "at neighbouring atoms of two dimers in one row (bare Ge and bare Ge)", "r²SCAN+rVV10": -0.12, "HSE06-D3(BJ)": -0.26, "rev-vdW-DF2": -0.22, "RPBE": 0.59}, {"member": "at neighbouring atoms of two dimers in one row (bare Si and bare Ge)", "r²SCAN+rVV10": -0.14, "HSE06-D3(BJ)": -0.29, "rev-vdW-DF2": -0.29, "RPBE": 0.53}, {"member": "at neighbouring atoms of two dimers in one row (bare Si and bare Si)", "r²SCAN+rVV10": -0.09, "HSE06-D3(BJ)": -0.3, "rev-vdW-DF2": -0.29, "RPBE": 0.54}], "agreement": {"margin": 0.03, "all methods but RPBE": {"on_each_member's_sign": {"agree": 3, "disagree": 0}, "on_each_pair's_order": {"agree": 0, "disagree": 0, "too_close_to_tell": 3}}, "all methods": {"on_each_member's_sign": {"agree": 0, "disagree": 3}, "on_each_pair's_order": {"agree": 0, "disagree": 0, "too_close_to_tell": 3}}, "HSE06-D3(BJ) against r²SCAN+rVV10": {"on_each_member's_sign": {"agree": 3, "disagree": 0}, "on_each_pair's_order": {"agree": 0, "disagree": 0, "too_close_to_tell": 3}, "mean_difference": -0.167, "mean_absolute_difference_as_percent_of_the_mean_size": 142.9, "mean_absolute_difference_in_changes_between_members_as_percent_of_their_mean_size": 140.0}, "rev-vdW-DF2 against r²SCAN+rVV10": {"on_each_member's_sign": {"agree": 3, "disagree": 0}, "on_each_pair's_order": {"agree": 0, "disagree": 0, "too_close_to_tell": 3}, "mean_difference": -0.15, "mean_absolute_difference_as_percent_of_the_mean_size": 128.6, "mean_absolute_difference_in_changes_between_members_as_percent_of_their_mean_size": 200.0}, "RPBE against r²SCAN+rVV10": {"on_each_member's_sign": {"agree": 0, "disagree": 3}, "on_each_pair's_order": {"agree": 0, "disagree": 0, "too_close_to_tell": 3}, "mean_difference": 0.67, "mean_absolute_difference_as_percent_of_the_mean_size": 574.3, "mean_absolute_difference_in_changes_between_members_as_percent_of_their_mean_size": 160.0}}}, {"quantity": "the adsorption energy, in eV", "methods_and_checks": ["Plane-wave PAW DFT on slabs in the DFT code, with no zero-point terms. A learned potential proposed the structures, r²SCAN+rVV10 converged them, and any other method is a single point on those. This sort of step missed our check against measurements. Against 3 measured activation energies of hydrides' and HCl's sticking on Si(001) and Ge(001), with zero-point terms added and the lowest of our mechanisms for each, r²SCAN+rVV10 was off by 0.33 eV on average (98% of their mean size), and too low in each. On the same structures the error was 0.26 eV (77%) in HSE06-D3(BJ), 0.21 eV (62%) in rev-vdW-DF2, 0.19 eV (57%) in RPBE. An apparent activation energy of sticking is only a rough measure of the saddle's energy from the gas. RPBE has no dispersion term, so can put a state that dispersion binds, as it does a large adsorbed molecule, far too high. The methods' agreement is therefore also counted without it."], "members": [{"member": "at neighbouring atoms of two dimers in one row (bare Ge and bare Ge)", "r²SCAN+rVV10": -0.43, "HSE06-D3(BJ)": -0.64, "rev-vdW-DF2": -0.46, "RPBE": 0.33}, {"member": "at neighbouring atoms of two dimers in one row (bare Si and bare Ge)", "r²SCAN+rVV10": -0.47, "HSE06-D3(BJ)": -0.66, "rev-vdW-DF2": -0.67, "RPBE": 0.09}, {"member": "at neighbouring atoms of two dimers in one row (bare Si and bare Si)", "r²SCAN+rVV10": -0.38, "HSE06-D3(BJ)": -0.58, "rev-vdW-DF2": -0.43, "RPBE": 0.24}], "agreement": {"margin": 0.03, "all methods but RPBE": {"on_each_member's_sign": {"agree": 3, "disagree": 0}, "on_each_pair's_order": {"agree": 1, "disagree": 0, "too_close_to_tell": 2}}, "all methods": {"on_each_member's_sign": {"agree": 0, "disagree": 3}, "on_each_pair's_order": {"agree": 1, "disagree": 1, "too_close_to_tell": 1}}, "HSE06-D3(BJ) against r²SCAN+rVV10": {"on_each_member's_sign": {"agree": 3, "disagree": 0}, "on_each_pair's_order": {"agree": 2, "disagree": 0, "too_close_to_tell": 1}, "mean_difference": -0.2, "mean_absolute_difference_as_percent_of_the_mean_size": 46.9, "mean_absolute_difference_in_changes_between_members_as_percent_of_their_mean_size": 22.2}, "rev-vdW-DF2 against r²SCAN+rVV10": {"on_each_member's_sign": {"agree": 3, "disagree": 0}, "on_each_pair's_order": {"agree": 2, "disagree": 0, "too_close_to_tell": 1}, "mean_difference": -0.0933, "mean_absolute_difference_as_percent_of_the_mean_size": 21.9, "mean_absolute_difference_in_changes_between_members_as_percent_of_their_mean_size": 188.9}, "RPBE against r²SCAN+rVV10": {"on_each_member's_sign": {"agree": 0, "disagree": 3}, "on_each_pair's_order": {"agree": 2, "disagree": 1}, "mean_difference": 0.647, "mean_absolute_difference_as_percent_of_the_mean_size": 151.6, "mean_absolute_difference_in_changes_between_members_as_percent_of_their_mean_size": 222.2}}}, {"quantity": "the reaction energy, in eV", "methods_and_checks": ["Plane-wave PAW DFT on slabs in the DFT code, with no zero-point terms. A learned potential proposed the structures, r²SCAN+rVV10 converged them, and any other method is a single point on those. This sort of step missed our check against measurements. Against 3 measured activation energies of hydrides' and HCl's sticking on Si(001) and Ge(001), with zero-point terms added and the lowest of our mechanisms for each, r²SCAN+rVV10 was off by 0.33 eV on average (98% of their mean size), and too low in each. On the same structures the error was 0.26 eV (77%) in HSE06-D3(BJ), 0.21 eV (62%) in rev-vdW-DF2, 0.19 eV (57%) in RPBE. An apparent activation energy of sticking is only a rough measure of the saddle's energy from the gas. RPBE has no dispersion term, so can put a state that dispersion binds, as it does a large adsorbed molecule, far too high. The methods' agreement is therefore also counted without it."], "members": [{"member": "at neighbouring atoms of two dimers in one row (bare Ge and bare Ge)", "r²SCAN+rVV10": -2.41, "HSE06-D3(BJ)": -2.65, "rev-vdW-DF2": -2.3, "RPBE": -1.64}, {"member": "at neighbouring atoms of two dimers in one row (bare Si and bare Ge)", "r²SCAN+rVV10": -2.57, "HSE06-D3(BJ)": -2.81, "rev-vdW-DF2": -2.51, "RPBE": -1.85}, {"member": "at neighbouring atoms of two dimers in one row (bare Si and bare Si)", "r²SCAN+rVV10": -2.74, "HSE06-D3(BJ)": -2.97, "rev-vdW-DF2": -2.75, "RPBE": -2.09}], "agreement": {"margin": 0.03, "all methods but RPBE": {"on_each_member's_sign": {"agree": 3, "disagree": 0}, "on_each_pair's_order": {"agree": 3, "disagree": 0}}, "all methods": {"on_each_member's_sign": {"agree": 3, "disagree": 0}, "on_each_pair's_order": {"agree": 3, "disagree": 0}}, "HSE06-D3(BJ) against r²SCAN+rVV10": {"on_each_member's_sign": {"agree": 3, "disagree": 0}, "on_each_pair's_order": {"agree": 3, "disagree": 0}, "mean_difference": -0.237, "mean_absolute_difference_as_percent_of_the_mean_size": 9.2, "mean_absolute_difference_in_changes_between_members_as_percent_of_their_mean_size": 3.0}, "rev-vdW-DF2 against r²SCAN+rVV10": {"on_each_member's_sign": {"agree": 3, "disagree": 0}, "on_each_pair's_order": {"agree": 3, "disagree": 0}, "mean_difference": 0.0533, "mean_absolute_difference_as_percent_of_the_mean_size": 2.3, "mean_absolute_difference_in_changes_between_members_as_percent_of_their_mean_size": 36.4}, "RPBE against r²SCAN+rVV10": {"on_each_member's_sign": {"agree": 3, "disagree": 0}, "on_each_pair's_order": {"agree": 3, "disagree": 0}, "mean_difference": 0.713, "mean_absolute_difference_as_percent_of_the_mean_size": 27.7, "mean_absolute_difference_in_changes_between_members_as_percent_of_their_mean_size": 36.4}}}]}